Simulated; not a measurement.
{"title": "HF adding across the Si–N back bond of (*NH)(*O)₂SiF, with a second HF as the proton's relay, on α-cristobalite SiO₂(101) with 4.9 single silanols per nm²", "sort": "addition across a back bond", "process": "chemical etching, by neutral molecules or atoms in a vacuum, with no ions, light or solvent", "equation": "(*NH)(*O)₂SiF + HF(g) + HF(g) → (*O)₂SiF₂···*NH₂ + HF(g)", "notation": "A star marks an atom that is bound to the rest of the solid, a dot a dangling bond, and (g) one molecule or atom in the gas.", "surface": "α-cristobalite SiO₂(101) with 4.9 single silanols per nm². NH took the place of one of the O atoms that bind the reacting atom to the solid. On the reacting Si atom, F took the place of OH.", "molecules": ["HF, hydrogen fluoride"], "series": [{"series": "A molecule breaks one of a surface atom's bonds (the etchant: HF; the surface: α-cristobalite SiO₂(101) with 4.9 single silanols per nm²; the site: 1; the bond: to *NH (a back bond); the atom's end groups: F; the atom's bonds to the solid: 3; the atom's replaced neighbours: 1 NH)", "what_changes": "the proton's relay", "here": "HF"}, {"series": "A molecule breaks one of a surface atom's bonds (the etchant: HF; the proton's relay: HF; the surface: α-cristobalite SiO₂(101) with 4.9 single silanols per nm²; the site: 1; the atom's end groups: F; the atom's bonds to the solid: 3; the atom's replaced neighbours: 1 NH; the kind of bond: one to the solid)", "what_changes": "the bond", "here": "to *NH (a back bond)"}, {"series": "A molecule breaks one of a surface atom's bonds (the etchant: HF; the proton's relay: HF; the surface: α-cristobalite SiO₂(101) with 4.9 single silanols per nm²; the site: 1; the atom's end groups: F; the atom's bonds to the solid: 3; the kind of bond: one to the solid)", "what_changes": "the atom's replaced neighbours, and where an atom has unlike bonds the one that breaks", "here": "1 NH, bond to *NH (a back bond)"}], "method": {"slab": "The slab was cut from the bulk crystal, with two sheets of tetrahedra. Its lowest layers are held at the bulk's places, and their cut bonds are capped with H. Its top was annealed with the learned potential PET-MAD-S 1.6, and r²SCAN+rVV10 then chose among several forms. For this record DFT relaxed all but the 40 held atoms of the slab's 112 (Si₃₂NH₁₆O₆₂F), in a periodic cell of 12.86 by 12.86 Å at 99° (1.63 nm²) that is 25 Å high.", "dft": "Plane-wave PAW DFT, with a cutoff of 570 eV (around which the plane waves fade out), the Γ point alone, Gaussian smearing of 0.01 eV and a dipole correction. Each gas is one molecule in a box, at the same cutoff. Structures were converged on r²SCAN+rVV10's own forces, to 0.03 eV/Å unless a doubt says otherwise, by our optimiser, in which a learned potential only chooses the next point. Each energy is then a single point with a search for lower electronic states, magnetic ones included. The values in HSE06-D3(BJ), rev-vdW-DF2, RPBE and ωB97M-V are such single points on r²SCAN+rVV10's structures, and not those methods' own minima or saddles. RPBE has no dispersion term, so can put a state that dispersion binds, as it does a large adsorbed molecule, far too high.", "search": "Paths were searched with the potential PET-MAD (PET-MAD-S 1.6, learned from r²SCAN without spin), with D3(BJ) added. From 1 choice of reacting atoms it relaxed 175 poses with the bonds half made, tried to climb from 25 of them to saddles, and drove the bonds from 16 other starts, and found 36 paths, repeats included. 3 of the lowest paths were then tried in DFT. The record gives one that runs downhill from the gas if there is one, and otherwise the lowest, preferring those without side reactions. Each saddle has a negative curvature in DFT, and was followed down on both sides. A lower path, or another reaction altogether, may exist. Any barrier between the gas and the path's start wasn't searched for in DFT. Beside those counts, a second search from 39 new starts, with another learned potential, offered DFT one further path. The lowest product was also sought by a second search, from new starts. Adsorbed forms were then sought again, by 236 relaxations on PET-MAD, this time also keeping those in which a proton passes to a base. DFT relaxed none of the new forms. DFT also relaxed an adsorbed form that an earlier search had met on this surface, for this step or another. That gave the adsorbed complex, in which one gas lies 5.6 Å from the nearest of the surface's reacting atoms.", "clusters": "A value “on a cluster” is the slab's in ωB97M-V, plus the named method's less ωB97M-V's on H8F3NO2Si2, which is cut from each structure around the reacting atoms, with H on its 5 cut bonds. A gas is its own cluster. Those runs are the DFT code's, all-electron and scalar-relativistic, with the functionals in x2c-TZVPPall with added diffuse functions, and with no counterpoise correction. CCSD(T) is on restricted Hartree–Fock orbitals, with a frozen core and frozen natural orbitals, in x2c-TZVPPall, and MP2 adds the step to x2c-QZVPPall with diffuse functions, without extrapolating. Whatever the cluster leaves out, such as most of a molecule's binding by dispersion, stays the hybrid's. As a test of the cut, the change from r²SCAN+rVV10 to ωB97M-V in the barrier differs by 0.14 eV between cluster and slab, or 18% of that value. The lowest product has a cluster of its own, around its reacting atoms and any other changed bonds, which is cut from the surface before the step too. No test of that cut is given.", "zero_point_terms": "They are harmonic, from the vibrations of 11 atoms at and around the reacting bonds, with all the others held.", "warnings": "The optimiser's points go through the program's interface for dynamics, which can warn of a trajectory's energy whenever the search jumps to an unrelated structure. A real change of electronic state at a given structure shows against its single point, and is then listed as a doubt."}, "known_errors": ["Where 17 saddles from the same search were set against experiments, mostly for small molecules on silicon and metals, r²SCAN+rVV10's energy from the gas was off by 0.38 eV on average (70% of their mean size), and too low in 16. Against seven measured activation energies of eliminations from silanes, halodisilanes and germanes in the gas, r²SCAN+rVV10 with zero-point terms was off by 0.18 eV on average (8%), and missed our mark on the changes between like reactions (0.28 eV off, or about 100% of their mean size). On those molecules ωB97M-V (7%) and CCSD(T) (5%) met our marks. The highest step of one atom's removal didn't predict the measured activation energies of eight whole etches of Si and SiO₂, and missed our mark. Three of those, all by halogens or their atoms, had a stage for which no path to a stable product was found, and the other five were off by 0.8 eV on average (about 80%).", "In a random 44 steps with a whole barrier, a harder search from another seed moved that by a mean 0.04 eV (3%), and lowered no highest saddle by over 0.05 eV, but in two it found only a barrier 0.3 or 0.5 eV (5 or 48%) higher. Of eight with a partial or stray path, it lowered one by 1.05 eV (75% of those barriers' mean). Of 11 with no barrier, it gave a saddle in one. ", "Energies are electronic ones, extrapolated to no smearing, with no zero-point, thermal or entropy terms and no spin–orbit coupling. They hold for this slab and coverage, and the slab's size wasn't varied for this case.", "A lower adsorbed form may still lie nearby. "], "reacting_bonds": {"mechanism_searched": "The reacting Si atom gains F, and its N gains H. The proton goes by way of a second HF, which takes it and gives up one of its own. The learned potential found no product in which those two stay apart, so they may keep a dative bond (···).", "site_and_mechanism": "by a relay", "bonds_to_form": ["Si81–F113", "F115–H114", "N85–H116"], "bonds_to_break": ["F113–H114", "F115–H116"], "bonds_free_to_break_or_stay": ["Si81–N85"]}, "outcome": "One saddle was found on the path. The step's largest rise is from the adsorbed complex to the products apart.", "values": [{"quantity": "barrier", "definition": "The energy of the saddle less that of the adsorbed complex. The path itself starts 0.22 eV above the latter, and no barrier between those two was calculated.", "eV": {"r²SCAN+rVV10": 0.74, "CCSD(T) on a cluster": 0.94, "HSE06-D3(BJ)": 0.88, "rev-vdW-DF2": 0.72, "RPBE": 0.78, "ωB97M-V": 0.82}, "agreement": "The slab's 4 methods with dispersion span 0.16 eV, or 22% of r²SCAN+rVV10's value.", "zero_point_term_to_add_eV": {"r²SCAN+rVV10": 0.01}}, {"quantity": "saddle's energy from the gas", "definition": "The energy of the saddle less that of the reactants apart. It's negative where the saddle lies below the gas's level.", "eV": {"r²SCAN+rVV10": -0.58, "CCSD(T) on a cluster": -0.18, "HSE06-D3(BJ)": -0.37, "rev-vdW-DF2": -0.48, "RPBE": 0.06, "ωB97M-V": -0.34}, "agreement": "The slab's 4 methods with dispersion agree on the sign, and span 0.24 eV, or 41% of r²SCAN+rVV10's value. RPBE, without dispersion, has the opposite sign to r²SCAN+rVV10.", "zero_point_term_to_add_eV": {"r²SCAN+rVV10": 0.17}}, {"quantity": "reverse barrier", "definition": "The energy of the saddle less that of the path's end.", "eV": {"r²SCAN+rVV10": 0.33, "CCSD(T) on a cluster": 0.47, "HSE06-D3(BJ)": 0.35, "rev-vdW-DF2": 0.28, "RPBE": 0.28, "ωB97M-V": 0.4}, "agreement": "The slab's 4 methods with dispersion span 0.12 eV, or 36% of r²SCAN+rVV10's value.", "zero_point_term_to_add_eV": {"r²SCAN+rVV10": -0.08}}, {"quantity": "largest rise", "definition": "Each method's own largest rise from one state to a later one, between the reactants and the products, among the states that it calculated. In r²SCAN+rVV10 it's from the adsorbed complex to the products apart. In r²SCAN+rVV10 its surface after the step lies 0.24 eV above the lowest product found, so a better way to the gas may need up to that much less.", "eV": {"r²SCAN+rVV10": 0.94, "CCSD(T) on a cluster": 0.94, "HSE06-D3(BJ)": 1.03, "rev-vdW-DF2": 1.01, "RPBE": 0.99, "ωB97M-V": 0.88}, "agreement": "The slab's 4 methods with dispersion span 0.15 eV, or 16% of r²SCAN+rVV10's value.", "zero_point_term_to_add_eV": {"r²SCAN+rVV10": 0.0}}, {"quantity": "adsorption energy", "definition": "The energy of the adsorbed complex less that of the reactants apart. It's negative where the gas binds, before it reacts. Only places near the reacting sites were searched.", "eV": {"r²SCAN+rVV10": -1.32, "CCSD(T) on a cluster": -1.13, "HSE06-D3(BJ)": -1.24, "rev-vdW-DF2": -1.2, "RPBE": -0.72, "ωB97M-V": -1.15}, "agreement": "The slab's 4 methods with dispersion agree on the sign, and span 0.17 eV, or 13% of r²SCAN+rVV10's value. RPBE, without dispersion, has the same sign as r²SCAN+rVV10.", "zero_point_term_to_add_eV": {"r²SCAN+rVV10": 0.16}}, {"quantity": "reaction energy", "definition": "The energy of the products apart less that of the reactants apart. It's negative where the step releases energy. The surface after was relaxed from this path's end, and may not be in its lowest form.", "eV": {"r²SCAN+rVV10": -0.38, "CCSD(T) on a cluster": -0.21, "HSE06-D3(BJ)": -0.21, "rev-vdW-DF2": -0.19, "RPBE": 0.27, "ωB97M-V": -0.27}, "agreement": "The slab's 4 methods with dispersion agree on the sign, and span 0.19 eV, or 50% of r²SCAN+rVV10's value. RPBE, without dispersion, has the opposite sign to r²SCAN+rVV10.", "zero_point_term_to_add_eV": {"r²SCAN+rVV10": 0.16}}, {"quantity": "reaction energy to the lowest product found", "definition": "The same equation's energy, to the lowest product of a separate search over sites and conformers, which a learned potential proposed and DFT relaxed. No path to that product was calculated. This case's series take this value. Its route or site: by a relay. In it Si81 is bonded to F113, O57, O78, F112 and N85; N85 is bonded to H111, H116, Si61 and Si81; F113 is bonded to Si81; H116 is bonded to N85.", "eV": {"r²SCAN+rVV10": -0.62, "CCSD(T) on a cluster": -0.44, "HSE06-D3(BJ)": -0.46, "rev-vdW-DF2": -0.45, "RPBE": 0.01, "ωB97M-V": -0.51}, "agreement": "The slab's 4 methods with dispersion agree on the sign, and span 0.17 eV, or 27% of r²SCAN+rVV10's value."}, {"quantity": "reaction energy before anything leaves", "definition": "The energy of the path's end less that of the reactants apart.", "eV": {"r²SCAN+rVV10": -0.91, "CCSD(T) on a cluster": -0.65, "HSE06-D3(BJ)": -0.72, "rev-vdW-DF2": -0.76, "RPBE": -0.22, "ωB97M-V": -0.74}, "agreement": "The slab's 4 methods with dispersion agree on the sign, and span 0.19 eV, or 21% of r²SCAN+rVV10's value. RPBE, without dispersion, has the same sign as r²SCAN+rVV10.", "zero_point_term_to_add_eV": {"r²SCAN+rVV10": 0.25}}, {"quantity": "desorption energy of what leaves", "definition": "The energy of the products apart less that of the path's end. It includes the surface's relaxation afterwards, and no barrier to it was searched for. In r²SCAN+rVV10 its surface after the step lies 0.24 eV above the lowest product found, so a better way to the gas may need up to that much less.", "eV": {"r²SCAN+rVV10": 0.53, "CCSD(T) on a cluster": 0.44, "HSE06-D3(BJ)": 0.51, "rev-vdW-DF2": 0.57, "RPBE": 0.48, "ωB97M-V": 0.47}, "agreement": "The slab's 4 methods with dispersion agree on the sign, and span 0.10 eV, or 19% of r²SCAN+rVV10's value. RPBE, without dispersion, has the same sign as r²SCAN+rVV10.", "zero_point_term_to_add_eV": {"r²SCAN+rVV10": -0.08}}], "rate_constants": {"about": "log₁₀ of rates in s⁻¹ over one saddle at one site, by harmonic transition-state theory. Each takes its method's energies, and r²SCAN+rVV10's quantum vibrations of the atoms that the zero-point terms cover, with those under 50 cm⁻¹ raised to that. The spread is that of the methods with dispersion. It isn't the whole error, since tunnelling, other paths, anharmonic motion and the other atoms' entropy are left out. None is given where a barrier is too low for the theory, or from a molecule that the method binds by under 3kT. They haven't been checked against measurements, and aren't rates of growth or etching.", "tables": [{"of": "From the adsorbed complex over the saddle. The molecule can desorb instead, so this doesn't rank gases by how readily they react. The products lie above this saddle, so the whole step can be far slower.", "rates": [{"celsius": 25, "log10_per_second": {"r²SCAN+rVV10": -0.4, "CCSD(T) on a cluster": -3.8, "HSE06-D3(BJ)": -2.7, "rev-vdW-DF2": 0.1, "RPBE": -1.1, "ωB97M-V": -1.6}, "spread_in_decades": 3.9}, {"celsius": 250, "log10_per_second": {"r²SCAN+rVV10": 4.9, "CCSD(T) on a cluster": 2.9, "HSE06-D3(BJ)": 3.6, "rev-vdW-DF2": 5.2, "RPBE": 4.5, "ωB97M-V": 4.2}, "spread_in_decades": 2.3}, {"celsius": 600, "log10_per_second": {"r²SCAN+rVV10": 7.6, "CCSD(T) on a cluster": 6.5, "HSE06-D3(BJ)": 6.9, "rev-vdW-DF2": 7.8, "RPBE": 7.4, "ωB97M-V": 7.2}, "spread_in_decades": 1.3}]}, {"of": "Backwards from the path's end over the saddle. The molecule can desorb instead, so this doesn't rank gases by how readily they react.", "rates": [{"celsius": 25, "log10_per_second": {"r²SCAN+rVV10": 7.9, "CCSD(T) on a cluster": 5.6, "HSE06-D3(BJ)": 7.5, "rev-vdW-DF2": 8.8, "RPBE": 8.8, "ωB97M-V": 6.7}, "spread_in_decades": 3.2}, {"celsius": 250, "log10_per_second": {"r²SCAN+rVV10": 9.8, "CCSD(T) on a cluster": 8.4, "HSE06-D3(BJ)": 9.6, "rev-vdW-DF2": 10.3, "RPBE": 10.3, "ωB97M-V": 9.1}, "spread_in_decades": 1.9}, {"celsius": 600, "log10_per_second": {"r²SCAN+rVV10": 10.7, "CCSD(T) on a cluster": 9.9, "HSE06-D3(BJ)": 10.6, "rev-vdW-DF2": 11.1, "RPBE": 11.1, "ωB97M-V": 10.3}, "spread_in_decades": 1.2}]}]}, "states": {"about": "All of these are r²SCAN+rVV10's, unless a key names another method. An atom's number is its place in the cell, and a bonded neighbour is any atom within about 1.3 times the sum of the covalent radii, which at a saddle can be a mere contact. Energies count from the surface before the step, with any arriving gas far away. An imaginary wavenumber is from DFT's curvature along a direction that the optimiser's model gave, so its size is a lower limit. Stiff vibrations are the harmonic ones above 1300 cm⁻¹, of the atoms around the reacting bonds alone. A slab's gap and edges are those of the whole thin slab at its k-points, surface states and underside included, so they aren't the material's own. Where a molecule has no bound empty level, its LUMO is a state of its box. The dipole is the whole cell's, and is positive where its positive end is on top.", "in_order": [{"state": "the surface before the step", "is": "a minimum", "lengths_Å": {"Si81–N85": 1.69}, "stiff_vibrations_per_cm": [3551], "bonded_neighbours_Å": {"Si81": "F112 1.59, O78 1.62, O57 1.62, N85 1.69", "N85": "H111 1.01, Si81 1.69, Si61 1.70"}, "bader_charges_e": {"Si81": 3.34, "N85": -2.0}, "gap_eV": {"r²SCAN+rVV10": 5.98, "HSE06-D3(BJ)": 6.91}, "band_edges_from_the_vacuum_eV": {"r²SCAN+rVV10": {"highest_filled": -7.41, "lowest_empty": -1.43}, "HSE06-D3(BJ)": {"highest_filled": -8.2, "lowest_empty": -1.29}}, "dipole_e_Å": 0.06, "angles_deg": {"Si81–N85–Si61": 134}}, {"state": "the first arriving gas", "is": "a molecule of HF", "lengths_Å": {"F113–H114": 0.92}, "stiff_vibrations_per_cm": [4095], "bonded_neighbours_Å": {"F113": "H114 0.92", "H114": "F113 0.92"}, "bader_charges_e": {"F113": -0.72, "H114": 0.72}, "homo_lumo_gap_eV": {"r²SCAN+rVV10": 9.73, "HSE06-D3(BJ)": 10.74}}, {"state": "the second arriving gas", "is": "a molecule of HF", "lengths_Å": {"F115–H116": 0.92}, "stiff_vibrations_per_cm": [4095], "bonded_neighbours_Å": {"F115": "H116 0.92", "H116": "F115 0.92"}, "bader_charges_e": {"F115": -0.72, "H116": 0.72}, "homo_lumo_gap_eV": {"r²SCAN+rVV10": 9.73, "HSE06-D3(BJ)": 10.74}}, {"state": "the adsorbed complex", "is": "a minimum off the path, the lowest that was found with the gas whole, which may lie at another site", "energy_eV": -1.32, "lengths_Å": {"F115–H114": 3.74, "F113–H114": 0.98, "F115–H116": 0.96, "H114–O97": 1.5, "H116–O98": 1.65}, "stiff_vibrations_per_cm": [2899, 3356, 3554], "bonded_neighbours_Å": {"O97": "H101 0.98, Si73 1.64", "O98": "H102 0.96, Si74 1.65", "F113": "H114 0.98", "H114": "F113 0.98", "F115": "H116 0.96", "H116": "F115 0.96"}, "bader_charges_e": {"O97": -1.48, "O98": -1.44, "F113": -0.78, "H114": 0.74, "F115": -0.77, "H116": 0.75, "sum over the atoms from the gas": -0.06}, "gap_eV": {"r²SCAN+rVV10": 5.92, "HSE06-D3(BJ)": 6.83}, "dipole_e_Å": -0.1}, {"state": "the path's start", "is": "a minimum", "energy_eV": -1.1, "lengths_Å": {"Si81–F113": 3.77, "F115–H114": 1.59, "N85–H116": 1.5, "F113–H114": 0.95, "F115–H116": 1.02, "Si81–N85": 1.74}}, {"state": "the saddle", "is": "a saddle", "energy_eV": -0.58, "lengths_Å": {"Si81–F113": 2.22, "F115–H114": 1.17, "N85–H116": 1.06, "F113–H114": 1.1, "F115–H116": 1.61, "Si81–N85": 1.83}, "angles_deg": {"H114–F113–Si81": 115, "N85–Si81–F113": 81, "F113–H114–F115": 164, "H116–F115–H114": 75, "F115–H116–N85": 166, "Si81–N85–H116": 111}, "imaginary_wavenumber_per_cm": 195, "stiff_vibrations_per_cm": [1428, 1571, 1594, 2834, 3395], "bonded_neighbours_Å": {"Si81": "F112 1.58, F113 2.22, O78 1.59, O57 1.64, N85 1.83", "N85": "H111 1.03, H116 1.06, Si61 1.82, Si81 1.83", "F113": "H114 1.10, Si81 2.22", "H114": "F113 1.10, F115 1.17", "F115": "H114 1.17", "H116": "N85 1.06"}, "bader_charges_e": {"Si81": 3.34, "N85": -1.76, "F113": -0.8, "H114": 0.73, "F115": -0.79, "H116": 0.53}, "gap_eV": {"r²SCAN+rVV10": 6.62, "HSE06-D3(BJ)": 7.73}, "dipole_e_Å": -0.25}, {"state": "the path's end", "is": "a minimum", "energy_eV": -0.91, "lengths_Å": {"Si81–F113": 1.73, "F115–H114": 0.96, "N85–H116": 1.02, "F113–H114": 1.49, "F115–H116": 2.32, "Si81–N85": 1.91}, "stiff_vibrations_per_cm": [1590, 3273, 3300, 3426], "bonded_neighbours_Å": {"Si81": "F112 1.61, F113 1.73, O78 1.62, O57 1.70, N85 1.91", "N85": "H116 1.02, H111 1.03, Si61 1.82, Si81 1.91", "F113": "Si81 1.73", "H114": "F115 0.96", "F115": "H114 0.96", "H116": "N85 1.02"}, "bader_charges_e": {"Si81": 3.35, "N85": -1.66, "F113": -0.86, "H114": 0.76, "F115": -0.79, "H116": 0.44}, "gap_eV": {"r²SCAN+rVV10": 6.48, "HSE06-D3(BJ)": 7.58}, "dipole_e_Å": -0.11}, {"state": "the surface after the step", "is": "a minimum", "lengths_Å": {"Si81–F113": 1.61, "N85–H116": 1.02, "Si81–N85": 2.09}, "stiff_vibrations_per_cm": [1583, 3412, 3500], "bonded_neighbours_Å": {"Si81": "F113 1.61, F112 1.64, O57 1.62, O78 1.65, N85 2.09", "N85": "H111 1.02, H116 1.02, Si61 1.76, Si81 2.09", "F113": "Si81 1.61", "H116": "N85 1.02"}, "bader_charges_e": {"Si81": 3.36, "N85": -1.6, "F113": -0.87, "H116": 0.42}, "gap_eV": {"r²SCAN+rVV10": 6.47, "HSE06-D3(BJ)": 7.49}, "band_edges_from_the_vacuum_eV": {"r²SCAN+rVV10": {"highest_filled": -8.07, "lowest_empty": -1.6}, "HSE06-D3(BJ)": {"highest_filled": -8.99, "lowest_empty": -1.5}}, "dipole_e_Å": -0.04}, {"state": "the leaving gas", "is": "a molecule of HF", "lengths_Å": {"F115–H114": 0.92}, "stiff_vibrations_per_cm": [4092], "bonded_neighbours_Å": {"H114": "F115 0.92", "F115": "H114 0.92"}, "bader_charges_e": {"H114": 0.72, "F115": -0.72}, "homo_lumo_gap_eV": {"r²SCAN+rVV10": 9.74, "HSE06-D3(BJ)": 10.74}}]}, "structures": {"about": "Positions in Å of the reacting groups and the atoms that hold them, with the vacuum along +z. The minima and saddles are r²SCAN+rVV10's. The slab is periodic in its plane, so two bonded atoms may be printed a cell apart.", "the path's start": "O57 5.29 11.09 11.65; Si61 7.47 14.07 11.84; O78 3.82 13.14 12.36; Si81 5.07 12.23 12.75; N85 6.45 13.25 13.02; H111 7.08 12.76 13.66; F112 4.83 11.55 14.16; F113 3.34 14.16 15.49; H114 4.14 14.53 15.15; F115 5.55 15.02 14.58; H116 5.91 14.32 13.93", "the saddle": "O57 5.42 11.29 11.68; Si61 7.52 14.05 11.77; O78 3.80 13.13 12.34; Si81 5.02 12.29 12.92; N85 6.60 13.19 13.08; H111 7.26 12.47 13.41; F112 4.85 11.26 14.10; F113 4.50 13.60 14.64; H114 5.22 14.42 14.83; F115 6.16 15.13 14.83; H116 6.55 13.91 13.85", "the path's end": "O57 5.41 11.29 11.70; Si61 7.54 14.01 11.77; O78 3.82 13.12 12.36; Si81 4.99 12.23 13.04; N85 6.77 12.93 13.01; H111 7.35 12.08 12.97; F112 4.58 10.96 13.93; F113 4.86 13.18 14.48; H114 5.47 14.48 14.89; F115 6.10 15.18 15.07; H116 6.97 13.37 13.91"}, "run_times": ["relaxations with the learned potential PET-MAD and D3(BJ) (112 atoms): 49 s on 8 vCPUs (AMD EPYC).", "r²SCAN+rVV10 relaxation, with the learned potential PET-MAD choosing the steps, 15 runs (112 to 116 atoms): 41 to 158 s each on 16 vCPUs (AMD EPYC, AMD EPYC 9755, Intel Xeon, Intel Xeon 6975P-C).", "r²SCAN+rVV10 single point, with a search for lower electronic states, 18 runs (112 to 116 atoms): 48 to 223 s each on 16 vCPUs (AMD EPYC, AMD EPYC 9755, Intel Xeon, Intel Xeon 6975P-C).", "search for the lowest product with the learned potential PET-MAD and D3(BJ), 3 runs (114 to 116 atoms): 193 to 869 s each on 16 vCPUs (AMD EPYC).", "search for the step's paths with the learned potential PET-MAD and D3(BJ) (116 atoms): 2,521 s on 16 vCPUs (AMD EPYC).", "starts for a second search with the learned potential PET-MAD and D3(BJ) (116 atoms): 238 s on 8 vCPUs (Intel Xeon).", "searches for saddles and their ends with a learned potential, and not DFT (116 atoms): 31 s on one shared H100.", "single points on a second search's paths with the learned potential PET-MAD and D3(BJ) (116 atoms): 115 s on 4 vCPUs (Intel Xeon).", "r²SCAN+rVV10 relaxation of a molecule in the DFT code, with the learned potential PET-MAD choosing the steps, 2 runs (2 atoms): 11 to 23 s each on 8 vCPUs (AMD EPYC, AMD EPYC 9755).", "r²SCAN+rVV10 single point of a molecule in the DFT code, with a search for lower electronic states, 2 runs (2 atoms): 17 to 25 s each on 8 vCPUs (AMD EPYC, AMD EPYC 9755).", "r²SCAN+rVV10 search for saddles and their ends in the DFT code, with the learned potential PET-MAD choosing the steps (116 atoms): 1,046 s on 16 vCPUs (Intel Xeon).", "first guesses at the step's saddles with the learned potential PET-MAD and D3(BJ) (114 atoms): 232 s on 16 vCPUs (AMD EPYC).", "relaxations with a learned potential, and not DFT (114 atoms): 52 s on one shared H100.", "checks of the proposed structures with the learned potential PET-MAD and D3(BJ) (114 atoms): 22 s on 8 vCPUs (Intel Xeon).", "rev-vdW-DF2 single point, with a search for lower electronic states, 2 runs (112 to 114 atoms): 51 to 160 s each on 16 vCPUs (AMD EPYC, Intel Xeon).", "RPBE single point, with a search for lower electronic states, 2 runs (112 to 114 atoms): 25 to 48 s each on 16 vCPUs (AMD EPYC).", "HSE06-D3(BJ) single point, with a search for lower electronic states, 2 runs (112 to 114 atoms): 146 to 262 s each on 16 vCPUs (AMD EPYC, Intel Xeon).", "ωB97M-V single point, with a search for lower electronic states, 2 runs (112 to 114 atoms): 641 to 1,061 s each on 16 vCPUs (Intel Xeon).", "rev-vdW-DF2 single point of a molecule in the DFT code, with a search for lower electronic states, 2 runs (2 atoms): 9 to 24 s each on 8 vCPUs (AMD EPYC, Intel Xeon).", "RPBE single point of a molecule in the DFT code, with a search for lower electronic states, 2 runs (2 atoms): 6 to 10 s each on 8 vCPUs (AMD EPYC, Intel Xeon).", "HSE06-D3(BJ) single point of a molecule in the DFT code, with a search for lower electronic states, 2 runs (2 atoms): 12 to 23 s each on 8 vCPUs (AMD EPYC, Intel Xeon).", "ωB97M-V single point of a molecule in the DFT code, with a search for lower electronic states, 2 runs (2 atoms): 30 to 74 s each on 8 vCPUs (AMD EPYC, Intel Xeon).", "rev-vdW-DF2 single points on 4 structures in the DFT code, with a search for lower electronic states (116 atoms): 406 s on 16 vCPUs (AMD EPYC 9755).", "RPBE single points on 4 structures in the DFT code, with a search for lower electronic states (116 atoms): 137 s on 16 vCPUs (Intel Xeon 6975P-C).", "HSE06-D3(BJ) single points on 4 structures in the DFT code, with a search for lower electronic states (116 atoms): 81 s on one H100.", "ωB97M-V single points on 4 structures in the DFT code, with a search for lower electronic states (116 atoms): 111 s on one H100.", "r²SCAN+rVV10 force constants by finite differences in the DFT code, 5 runs (112 to 116 atoms): 654 to 1,219 s each on 16 vCPUs (AMD EPYC, AMD EPYC 9755, Intel Xeon).", "r²SCAN+rVV10 force constants by finite differences in the DFT code, 2 runs (2 atoms): 25 to 63 s each on 8 vCPUs (AMD EPYC, Intel Xeon).", "search for adsorbed complexes with the learned potential PET-MAD and D3(BJ), 2 runs (116 atoms): 455 to 569 s each on 16 vCPUs (Intel Xeon).", "single points of a molecule or a capped cluster in HSE06-D3(BJ), ωB97M-V, r²SCAN+rVV10, in a triple-zeta basis, in the DFT code, 8 runs (2 to 16 atoms): 3 to 15 s each on 8 vCPUs (AMD EPYC, AMD EPYC 9755, Intel Xeon).", "CCSD(T) of a molecule or a capped cluster in a triple-zeta basis, with MP2 in a quadruple-zeta one, in the DFT code, 6 runs (12 to 16 atoms): 35 to 89 s each on 16 vCPUs (AMD EPYC, AMD EPYC 9755, Intel Xeon, Intel Xeon Platinum 8488C).", "CCSD(T) of a molecule or a capped cluster in a triple-zeta basis, with MP2 in a quadruple-zeta one, in the DFT code, 2 runs (2 atoms): 4 to 5 s each on 8 vCPUs (AMD EPYC, Intel Xeon)."]}